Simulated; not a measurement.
{"material": "amorphous Ca₄₀Si₃₈Al₂₂ oxide", "nominal_atomic_percent": {"Al": 8.84, "Ca": 16.06, "O": 59.84, "Si": 15.26}, "how_its_cells_were_made": "The learned potential PET-MAD-S 1.6 cooled 6 melts of about 99 atoms (starting temperature 3700 to 4200 K) at 82 to 91 K/ps, with its pressure corrected to DFT's, to 45% of their starting temperature, and then to 300 K in a few ps. VASP, in r²SCAN+rVV10 without spin, then relaxed each glass's atoms and volume at 0 K. Springs kept the hot anions from pairing. So fast a quench leaves more disorder than a real glass has, and the composition may really crystallise or unmix.", "cell": "Number 1 of 6. One cell's values scatter about the glass's.", "atoms_in_the_cell": {"Al": 8, "Ca": 16, "O": 58, "Si": 15}, "structure": {"method": "A learned potential's quench, last relaxed in r²SCAN+rVV10 by our DFT code.", "cubic_cell_side_angstrom": 10.927, "positions_angstrom": {"Al": [[2.61, 8.05, 2.19], [6.23, 8.84, 10.78], [10.14, 1.15, 0.9], [8.85, 5.94, 0.06], [8.52, 8.51, 8.39], [5.65, 3.8, 7.38], [1.36, 6.99, 5.18], [5.78, 1.41, 5.6]], "Ca": [[4.6, 0.35, 2.11], [7.36, 0.41, 10.11], [3.06, 7.08, 10.06], [0.57, 3.7, 9.45], [10.48, 0.14, 9.05], [10.03, 1.8, 4.05], [2.89, 3.54, 5.15], [2.0, 2.48, 1.57], [8.76, 2.99, 6.94], [5.3, 6.44, 3.74], [8.19, 5.33, 2.88], [5.04, 9.04, 7.34], [10.49, 8.81, 0.76], [0.05, 6.8, 8.28], [9.23, 8.26, 5.03], [4.7, 3.06, 10.73]], "O": [[6.96, 9.07, 1.43], [5.23, 10.33, 10.77], [3.96, 9.28, 3.01], [3.97, 0.07, 8.52], [1.45, 9.42, 2.1], [1.6, 4.42, 0.51], [4.12, 1.51, 6.23], [7.07, 9.13, 9.22], [10.08, 8.66, 9.18], [6.54, 2.82, 6.26], [2.62, 0.78, 3.08], [9.65, 4.04, 4.26], [2.97, 9.72, 5.66], [8.05, 6.5, 9.57], [0.74, 8.36, 6.17], [5.29, 7.44, 10.66], [6.24, 5.84, 1.77], [9.61, 4.86, 8.11], [1.41, 7.09, 1.14], [8.97, 2.1, 1.8], [6.43, 10.87, 6.37], [6.98, 4.82, 7.82], [4.94, 8.13, 5.25], [8.53, 7.08, 7.23], [6.94, 3.4, 2.62], [8.67, 9.57, 6.9], [5.62, 1.55, 3.87], [1.02, 10.9, 7.07], [8.26, 0.9, 8.17], [4.16, 4.64, 7.07], [1.42, 4.14, 3.59], [9.29, 9.13, 2.87], [2.78, 9.35, 10.27], [2.51, 7.67, 4.05], [2.33, 2.13, 7.93], [2.19, 5.79, 6.06], [10.72, 2.16, 7.86], [4.34, 5.17, 10.78], [0.2, 0.79, 2.32], [10.57, 5.33, 2.17], [10.85, 6.34, 4.51], [3.91, 6.91, 1.83], [4.91, 4.21, 4.16], [3.75, 7.24, 7.84], [9.4, 10.75, 0.07], [6.79, 2.27, 0.2], [8.75, 7.18, 1.28], [0.69, 10.36, 4.47], [7.54, 7.39, 3.64], [3.33, 1.09, 0.02], [10.59, 5.91, 10.57], [8.74, 1.02, 5.61], [8.38, 4.39, 0.68], [1.05, 2.17, 5.5], [0.27, 1.89, 10.7], [4.38, 2.74, 1.99], [4.95, 2.55, 8.51], [1.97, 5.55, 8.61]], "Si": [[3.86, 1.55, 7.82], [3.7, 10.65, 10.17], [3.09, 5.82, 7.44], [1.03, 1.67, 6.98], [5.42, 3.05, 3.17], [1.34, 10.77, 2.98], [7.76, 3.0, 1.24], [5.04, 6.23, 0.81], [0.69, 5.64, 0.92], [8.24, 5.74, 8.15], [8.04, 8.26, 2.33], [0.01, 4.87, 3.72], [3.71, 8.79, 4.52], [8.03, 0.13, 6.75], [1.35, 9.86, 5.87]]}}, "density": {"method": "The volume that VASP's r²SCAN+rVV10 gave after the learned potential's quench.", "known_error": "It was 4% from the measured density (root mean square) in 45 oxide glasses and dense films.", "g_per_cm3": 2.81}, "thermal_conductivity": {"method": "Calculated by the harmonic theory of Allen and Feldman, in r²SCAN+rVV10 without spin, by our plane-wave PAW DFT code. That relaxed the cell's atoms again at its volume, to 0.003 eV/Å, and found its force constants by perturbation theory, at 500 eV and Γ. They were interpolated to 4×4×4 wavevectors, with the long-ranged forces of the Born charges. A mode's diffusivity sums its couplings to the others by the heat flux, and we gave that sum's delta function a Gaussian's standard deviation of 1.3 meV, which is four spacings of the lower half of the modes. The modes have Bose–Einstein statistics, and the structure is frozen at every temperature. Anharmonicity, the long free paths of sound waves, any electrons' heat and a film's interfaces are left out.", "known_error": "It usually reads low, and it failed its check on films. For about 55 bulk oxide glasses at room temperature, it gave a median 0.8 of the measured value, and 0.65 to 1.1 for eight in ten. About a quarter of those were measured as diffusivities, which we multiplied by our own heat capacities. For 19 oxide and nitride films the median was 0.8 too, but that range was 0.5 to 1.6, and it predicted the changes between one laboratory's films no better than assuming none. In–Zn and In–Ga–Zn oxides read 0.45 to 0.75, and no oxide of Hf or Zr could be checked. Other temperatures are nearly unchecked, and the cold values can be much lower still, as Si₃N₄'s was at 100 K.", "at_300_k_w_per_m_k": 0.865, "along_x_y_and_z_at_300_k_w_per_m_k": [0.809, 0.991, 0.795], "by_temperature_w_per_m_k": {"100 K": 0.465, "150 K": 0.634, "200 K": 0.742, "250 K": 0.814, "300 K": 0.865, "400 K": 0.932, "500 K": 0.971, "600 K": 0.996}}, "dielectric_response": {"method": "Perturbation theory in r²SCAN+rVV10 by our DFT code, on a shifted 2×2×2 mesh, with the ions' part from the harmonic modes at Γ. One soft mode can dominate that part in a cell.", "known_error": "These weren't themselves checked against measurements. In 356 oxide cells both constants were a median 2% above those of a method in VASP, whose static constant erred by about 25% against measured oxides. That one was 1.6 to 1.8 times too high for five of nine films with much La or Zr, and only 0.4 to 0.6 of the four highest measured constants, those of Nb₂O₅, SrTa₂O₆, LaLuO₃ and a bismuth borate.", "electronic_dielectric_constant": 2.67, "static_dielectric_constant": 8.53, "mean_born_charges_e": {"Al": 2.65, "Ca": 2.35, "O": -1.78, "Si": 2.98}}, "run_times": ["r²SCAN+rVV10 relaxation, perturbation theory with a field and Allen–Feldman sums in our DFT code (97 atoms): 417 s on 16 vCPUs (AMD EPYC)."]}